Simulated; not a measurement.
{"formula": "Zn5TeSe4", "space_group": "I-4m2", "property": "point defect", "of": {"defect": "Se on Te's site"}, "method": {"name": "HSE06 supercell at one k-point, with the atoms held where r²SCAN left them after a search in PBEsol, and corrected for its size", "program": "VASP 6.6.1, with our DFT code for the band gap and the permittivities, and pydefect 0.10.1 for the correction"}, "notes": ["Charges from +2 to −2 were calculated, in a supercell of 90 atoms whose images lie 12.2 Å apart. There, at one mean-value k-point, away from Γ, VASP relaxed twelve defect structures with PBEsol, and then, with r²SCAN, the best at each charge that the defect held. A relaxation stops, often at its first step in the second functional, once it is predicted to gain under 4 meV more in the first or 8 meV in the second, and that gain is counted. One that runs out of steps may have up to 50 meV left. The size correction (after Kumagai and Oba) uses a static permittivity of 9.7 to 9.8 by axis.", "An electron that might trap itself beside it wasn't sought. Only the nearest neighbours are listed, so longer bonds may be left out.", "The remaining notes are on the crystal's structure and ground state.", "The gap in r²SCAN is typically 20 to 30% too narrow, by our tests.", "With spin–orbit coupling a gap in r²SCAN is usually too narrow, so it needn't be nearer the real one than the gap without."], "structure": {"cell": {"a": 4.078, "c": 28.681}, "sites": [["Zn", "2a", 0, 0, 0], ["Zn", "4e", 0, 0, 0.1937], ["Zn", "4e", 0, 0, 0.4033], ["Te", "2c", 0, 0.5, 0.25], ["Se", "4f", 0, 0.5, 0.0483], ["Se", "4f", 0, 0.5, 0.6451]], "relaxed_in": "r²SCAN", "starting_structure": "a calculated one from the Materials Project"}, "values": {"host_band_gap_eV": 2.07, "stable_charges": [0], "transition_levels": []}, "ground_state": {"method": "r²SCAN", "program": "our DFT code", "energy_above_hull_meV_per_atom": 15, "magnetic_order": "none"}, "notes_on_the_results": {"notes": ["VASP then ran HSE06 on one of the defect's structures and on the perfect cell, with the atoms held. Those are the states that were stable in r²SCAN or might become so, and the hybrid hasn't tested any other charge. The valence-band top is the perfect cell's highest level, moved by r²SCAN's step from its k-point to the true top, and the gap of 2.1 eV is HSE06's by our DFT code. These values leave out spin–orbit coupling, which narrows the ground state's gap by 0.21 eV.", "The defect is neutral at every Fermi level, with no level found in the gap. No positive state was found to be stable in the gap. No negative state was found to be stable in the gap.", "Counting from the valence-band top, the study from r²SCAN's energies, in the same gap, has no level in the gap.", "At a charge of 0, it has 4 Zn at 2.47 Å, where Te had 4 Zn at 2.60 Å."], "on_the_method": {"known_error": "This sort of defect wasn't checked systematically, but donors' levels deeper than 0.1 eV were 0.3 eV from measured ones on average, and anion vacancies' 0.5 eV."}}, "run_times": {"this_property": ["Our DFT code, r²SCAN single point (10 atoms, 49 k-points): 7 s on 4 vCPUs (Intel Xeon 6975P-C).", "Our DFT code, HSE06 single point (10 atoms, 49 k-points): 40 s on 16 vCPUs (Intel Xeon).", "Our DFT code, r²SCAN single point with band energies (10 atoms, 81 k-points, bands at 4 k-points): 9 s on 4 vCPUs (Intel Xeon 6975P-C).", "Our DFT code, r²SCAN DFPT Γ-point phonons, permittivity and Born charges with their ground state (10 atoms, 81 k-points, 392-point k-mesh for the density and further k-points of its own for the field's response): 68 s on 16 vCPUs (AMD EPYC).", "pydefect, finite-size charge corrections, 10 runs: 2 to 3 s each on 4 vCPUs, summing to 21 s.", "Its runs, timed or not, include those on the perfect crystal, and the semilocal search for the defect's structures."]}}